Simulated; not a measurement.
{"formula": "Y2SnBi", "space_group": "Cmcm", "property": "plasma frequency and Fermi velocity", "method": {"name": "r²SCAN+rVV10", "program": "The DFT code and BoltzTraP2 26.3.1", "known_error": "In our tests on 28 metals, its plasma frequencies missed the measured ones by 13% in the median and were mostly too high, most of all in the magnets Fe and FeSn, at 1.7 and 2.6 times the measured."}, "notes": ["BoltzTraP2 interpolated the bands from 1023 irreducible k-points. The sums over the Fermi surface are at 300 K, without spin–orbit coupling. The plasma frequency is Drude's, unscreened. All electrons are taken to have one mean free path λ, which isn't calculated. Correlations that make electrons heavier are left out."], "structure": {"cell": {"a": 4.489, "b": 23.953, "c": 4.349}, "sites": [["Y", "4c", 0, 0.0613, 0.25], ["Y", "4c", 0, 0.319, 0.25], ["Sn", "4c", 0, 0.4537, 0.25], ["Bi", "4c", 0, 0.1885, 0.25]], "relaxed_in": "r²SCAN+rVV10", "starting_structure": "a calculated one from the Alexandria database"}, "values": {"plasma_frequency_eV": 2.54, "rms_fermi_velocity_1e5_m_per_s": 4.47, "resistivity_times_mean_free_path_1e-16_ohm_m2": 37.5, "lowest_plasma_frequency_eV": 1.85, "highest_plasma_frequency_eV": 3.36, "resistivity_times_mean_free_path_along_best_axis_1e-16_ohm_m2": 21.0, "resistivity_times_mean_free_path_along_worst_axis_1e-16_ohm_m2": 65.7}, "ground_state": {"method": "r²SCAN+rVV10", "program": "dft", "energy_above_hull_meV_per_atom": 23, "magnetic_order": "none"}, "notes_on_the_results": {"notes": ["The plasma frequency is 3.36 eV along c, 2.14 along b and 1.85 along a, with a root mean square of 2.54. On their own k-mesh, these sums have 0.36 states per eV and atom at the Fermi level.", "The resistivity times λ is 21.0 × 10⁻¹⁶ Ω m² along c, 58.2 along b and 65.7 along a, with a harmonic mean of 37.5."]}, "run_times": {"this_property": ["r²SCAN+rVV10 single point with band energies, 7 runs (8 atoms, 243 k-points): from 8 s (bands at 75 k-points) to 24 s (bands at 1,023 k-points) on 16 vCPUs (AMD EPYC), summing to 1.7 min.", "BoltzTraP2, band interpolation and Boltzmann transport, 4 runs (8 atoms): from 3 s (5 bands, 75 irreducible k-points) to 9 s (6 bands, 1,023 irreducible k-points) on 4 vCPUs (AMD EPYC), summing to 19 s.", "Together these used 28 vCPU-minutes."]}}